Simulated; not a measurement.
{"formula": "Cs2TlScF6", "space_group": "Fm-3m", "property": "orbital make-up of the electronic states", "method": {"name": "r²SCAN, with Löwdin's projections of the states", "program": "our DFT code", "known_error": "In our tests on 61 crystals, our DFT code and VASP agreed within 0.05 eV on a centre and 1 point on a share nine times in ten, but another choice of orbitals often changes a share by 10 to 60% of itself, and typically moves a centre by 0.1 eV, or by 0.3 for an early metal's d and 0.7 for a metal's p."}, "notes": ["Our DFT code projects the states on free atoms' orbitals, made orthogonal by Löwdin's method, and our own script averages over energy, so counts and shares are approximate.", "A shell's centre is the mean energy of the middle 80% of its filled states, over all its element's atoms, and its marks are the means around their 10% and 90% points. Its count includes its share of the bonds, so a formally empty shell has one too.", "What a shell has below the lowest energy that is counted, as in the 2s bands of N, O and F, is left out, so its count can be short.", "Energies are from the valence-band top, and states are counted down to −12 eV, or −17 for Cs 5p and Tl 6s. A shell may have gaps between its marks, so its centre is a mean and needn't be a level. Weight in a distant band can pull a mark far out, and the centre too.", "The shares of the highest filled and the lowest empty state are means over any states that are degenerate with them. Those within 0.3 eV can differ, since a flatter band nearby can outweigh that state.", "The rest of the states lies in shells that aren't named, such as most elements' outer s, or in no orbital, as between the atoms. Most metals' empty p shells aren't projected on, so their neighbours' counts and shares take in part of that weight.", "The empty d shell of Cs isn't projected on, so the other atoms' shares take in part of that weight.", "The d shell of Sc is wide enough to take in part of the neighbours' states, so its weight in the filled states can be too high.", "These states are calculated without spin–orbit coupling, which would split Cs 5p and Tl 6p.", "The remaining notes are on the crystal's structure and ground state.", "The gap of a halide in r²SCAN is typically 25 to 35% too narrow, by our tests.", "With spin–orbit coupling a gap in r²SCAN is usually too narrow, so it needn't be nearer the real one than the gap without."], "structure": {"cell": {"a": 9.37}, "sites": [["Cs", "8c", 0.25, 0.25, 0.25], ["Tl", "4a", 0, 0, 0], ["Sc", "4b", 0.5, 0.5, 0.5], ["F", "24e", 0.2846, 0, 0]], "relaxed_in": "r²SCAN", "starting_structure": "a calculated one from the Materials Project"}, "values": {"filled_shells": {"Cs 5p": {"electrons_per_atom": 5.9, "centre_eV": -6.4, "lower_mark_eV": -6.6, "upper_mark_eV": -5.8}, "Tl 6s": {"electrons_per_atom": 1.8, "centre_eV": -1.88, "lower_mark_eV": -4.6, "upper_mark_eV": -0.1}, "Tl 6p": {"electrons_per_atom": 0.5, "centre_eV": -3.81, "lower_mark_eV": -6.5, "upper_mark_eV": -2.3}, "Sc 3d": {"electrons_per_atom": 1.1, "centre_eV": -3.27, "lower_mark_eV": -4.3, "upper_mark_eV": -2.5}, "F 2p": {"electrons_per_atom": 5.7, "centre_eV": -2.63, "lower_mark_eV": -3.7, "upper_mark_eV": -1.9}}, "shares_within_0.3_eV_of_the_valence_band_top_percent": {"Tl 6s": 53, "F 2p": 40, "Sc 3d": 2, "the rest": 5}, "shares_within_0.3_eV_of_the_conduction_band_bottom_percent": {"Tl 6p": 51, "Sc 3d": 21, "F 2p": 3, "the rest": 25}, "shares_of_the_highest_filled_state_percent": {"Tl 6s": 50, "F 2p": 45, "the rest": 5}, "shares_of_the_lowest_empty_state_percent": {"Tl 6p": 59, "Sc 3d": 7, "F 2p": 3, "Tl 6s": 1, "the rest": 31}}, "ground_state": {"method": "r²SCAN", "program": "our DFT code", "energy_above_hull_meV_per_atom": 0, "magnetic_order": "none"}, "notes_on_the_results": {"notes": ["The highest energy at which Cs 5p holds most of the states is −6.13 eV, and the next band begins 1.30 eV above that."]}, "run_times": {"this_property": ["Our DFT code, r²SCAN single point with density of states (10 atoms, 5×5×5 k-mesh, 10×10×10 k-mesh for the density of states): 10 s on 16 vCPUs (Intel Xeon)."]}}